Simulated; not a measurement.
{"formula": "Eu3Cu8Sn4", "space_group": "P6_3mc", "property": "Bader charges", "method": {"name": "r²SCAN, with Bader's analysis of the density", "program": "our DFT code", "known_error": "In our tests on over 100 crystals, our DFT code's and VASP's mean charges of an element differed by 0.01 e in the median, and by about 0.3 e at most, in perchlorates, where our DFT code's match a calculation with all the electrons."}, "notes": ["Sites are numbered by element in the order of the structure's list, and are given only where an element's atoms differ by 0.05 e or more.", "A Bader charge is not an oxidation state: in a salt it's usually smaller, and in an alloy it also counts how the atoms share the space.", "Our own script averages the atoms' charges, and gives any maximum of the density on a bond between two like atoms of a non-metal or metalloid to those atoms.", "Electrons between the atoms, as in an electride, count as an atom's unless the density has a maximum there.", "The values leave out spin–orbit coupling.", "The remaining notes are on the crystal's structure and ground state.", "r²SCAN puts Eu's filled 4f levels too high, which narrows the gap of a compound of divalent Eu or closes it, and its volume can be 5% too small.", "r²SCAN can choose the wrong magnetic order in a metal."], "caution": "The crystal's structure or ground state is in some doubt; see the notes after the results.", "structure": {"cell": {"a": 9.18, "c": 7.761}, "sites": [["Eu", "6c", 0.4751, 0.5249, 0], ["Cu", "2a", 0, 0, 0.2273], ["Cu", "2b", "1/3", "2/3", 0.3303], ["Cu", "6c", 0.0987, 0.9013, 0.9794], ["Cu", "6c", 0.1615, 0.8385, 0.6739], ["Sn", "2b", "1/3", "2/3", 0.6855], ["Sn", "6c", 0.1671, 0.8329, 0.2949]], "relaxed_in": "r²SCAN", "starting_structure": "a measured one from the Crystallography Open Database"}, "values": {"mean_charges_e": {"Eu": 1.27, "Cu": -0.25, "Sn": -0.46}, "charges_of_unlike_sites_e": {"Cu1": -0.1, "Cu2": -0.47, "Cu3": -0.21, "Cu4": -0.26, "Sn1": -0.8, "Sn2": -0.35}, "mean_basin_volumes_Å3": {"Eu": 20.4, "Cu": 15.0, "Sn": 25.5}}, "ground_state": {"method": "r²SCAN", "program": "our DFT code", "energy_above_hull_meV_per_atom": 15, "magnetic_order": "antiferromagnetic", "kind_of_order_is_decided_in_this_method": false}, "notes_on_the_results": {"notes": ["The remaining notes are on the crystal's structure and ground state.", "The magnetic order is undecided, since the lowest states are too close to rank with confidence.", "Spin–orbit coupling takes the ground state's density of states at the Fermi level from 0.53 to 0.70 per eV per atom. So large a change may come from a sharp peak, and is then unreliable."]}, "run_times": {"this_property": ["Our DFT code, r²SCAN single point with Bader charges (60 atoms, 144 k-points, spin-polarised): 48 min on 16 vCPUs (Intel Xeon)."]}}